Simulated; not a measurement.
{"title": "A matched pair for the selective deposition of Mo: Mo(MeCp)(CO)₂(NO), with SiMe₂(NMe₂)₂ as the inhibitor, on Mo(110) and on Si₃N₄", "precursor": "Mo(MeCp)(CO)₂(NO) [dicarbonyl(methylcyclopentadienyl)(nitrosyl)molybdenum]", "inhibitor": "SiMe₂(NMe₂)₂ [bis(dimethylamino)dimethylsilane]", "co-reactant": "H₂ [hydrogen]", "series": ["Selective deposition: each precursor, after SiMe₂(NMe₂)₂ [bis(dimethylamino)dimethylsilane], on two surfaces. The first is bare Mo(110), and the second is amorphous Si₃N₄ with 4.3 NH₂ and 4.3 NH per nm²", "Selective deposition: Mo(MeCp)(CO)₂(NO) [dicarbonyl(methylcyclopentadienyl)(nitrosyl)molybdenum], after each inhibitor, on two surfaces. The first is bare Mo(110), and the second is amorphous Si₃N₄ with 4.3 NH₂ and 4.3 NH per nm²"], "method": "Plane-wave PAW DFT, on periodic slabs. Learned potentials quenched any glass and proposed the poses and paths, and r²SCAN+rVV10 refined the lowest, so it gives the structures, bond lengths and charges. The other functionals' energies are single points on those structures, with hybrids only where the slab has a gap. A lower pose or path may exist, and only a few sorts of first reaction were searched. On a layer those were up to three sorts at what is left of the surface, and one attack on the inhibitor.", "known_errors": "Such calculations failed our test of whether they predict a measured selectivity. A kinetic rule, which we fixed beforehand, turned their energies into a call of growth on one surface, on the other, or with no selectivity. It was right for 22 of 50 published cases (44%), where always saying “no selectivity” is right for 25. Of the 25 selective cases it got 6 and had 3 backwards, and it called 9 of the other 25 selective. Where all the functionals agreed it was right for 19 of 38. On 24 further cases it got 11, as does that same guess. This tests the slabs, the energies and that rule together, and says nothing of any one energy's accuracy. The simpler comparisons of rates that are given here weren't tested themselves, and neither they nor the methods' agreement should be read as a forecast of whether or where a film grows. Each surface is one small, ideal patch, which is taken to stay as it is. A rate is that of the most reactive site that was found, however scarce, so a face with few such sites can seem as reactive as one with many. Steps, grain boundaries, dirt, later reactions, the precursor's decomposition in the gas and the growth of nuclei are left out, so a ratio of first steps' rates isn't a film's selectivity. This method's transition states missed our check against measurements: r²SCAN+rVV10 put 18 of 19, mostly of small molecules on silicon and metals, lower against the gas than experiments do, and was off by 0.38 eV on average (76% of their mean size, or 3.7 decades in a rate at 250 °C), and rev-vdW-DF2 by 0.30 eV (59%). A second check judged r²SCAN+rVV10's mean errors by pass marks that we fixed beforehand. Its measurements are mostly of small molecules, and its desorptions mostly of weakly bound ones, near 200 K. The 55 free-energy barriers to desorption from metals were 22% off, mostly too high, which passes, but is no better than guessing one value for all (rev-vdW-DF2 was 30% off, mostly too low, and misses). Without Au and Ag r²SCAN+rVV10's error is 32%, which would miss. The 31 on bare oxides and graphite were 18% off, which passes (rev-vdW-DF2 was 29% off, and misses). The 20 prefactors of desorption were 1.5 decades off, mostly too high, which only just passes, but is no better than guessing one value for all. The 16 free-energy barriers to a first reaction on metals were 26% off, mostly too low, which misses (rev-vdW-DF2 was 26% off, mostly too low, and misses). The 14 free-energy barriers to a layer's decomposition on metals were 51% off, mostly too high, which misses, and is no better than guessing one value for all (rev-vdW-DF2 was 50% off, and misses). The worst was four times too high, in a perfect layer that left its fragments no free site, and 3 more layers gave no value. The 10 chances that a precursor reacts at a collision were 4.2 decades off, too high in 8, which misses, and is no better than guessing one value for all (rev-vdW-DF2 was 4.0 decades off, too high in 8, and misses). About half of those references are our estimates from the dose that saturates a face, whereas the calculation is for its best site. The 12 chances that H₂ or CH₄ reacts at a collision with a metal were 1.6 decades off, too high in 12, which passes (rev-vdW-DF2 was 1.0 decades off, too high in 10, and passes). The 43 full layers' densities were 27% off, which misses. On metals the outcome was right for 42 of 43 molecules that react on heating, and 18 of 27 that leave whole, which misses. Another 5 of its slowest cases hadn't ended. No rate was checked for a precursor of Mo, Ru or Hf, on a native oxide, or for any precursor on a layer. The Si₃N₄ slab isn't in its lowest form. The values here count from the slab as it was prepared, unless they say otherwise.", "definitions": "Energies are electronic ones, in eV, with no zero-point term. A binding energy, a top and a reaction energy count from the surface and the molecule apart, and are negative where they lie lower. A reaction's top is its highest saddle, or what stands in for one, and its products may lie higher still. Its barrier is that top above the whole molecule's bound state, as it's given. No barrier was searched between that state and the gas or a path's start, so the desorption barrier is taken as the binding's size. A reaction's values are those of the site where its path was followed, and its product may lie lower at another. A table of the fastest reaction's rates takes each method's own fastest at each temperature. But on a layer each reaction's way in from the gas was followed too, and gives the top where it's the harder step. A layer's loss counts from the intact layer, with any co-reactant apart. It's that of one of the better-held molecules, so a weaker one may go sooner, and the last ones later. A method that has no value for it is given r²SCAN+rVV10's in the fates. Those and the uptakes are a freshly dosed layer's, before any co-reactant. A star marks what is bound to the surface, and ·H a molecule or ligand that has taken up a hydrogen.", "rates": {"about": "Rates are by transition-state theory, from each named method's energies on r²SCAN+rVV10's structures, with a value for each temperature. The spread is the range of the methods' logarithms. rev-vdW-DF2 and optB88-vdW are close kin, so their agreement shows little. Gases are ideal, with their translation, rigid rotation, symmetry number and spin. Calculated vibrations are r²SCAN+rVV10's harmonic ones, of the whole molecule and of the surface's light atoms that it engages. A small imaginary one counts as real, and any under 50 cm⁻¹ is raised to that. Estimated vibrations come from a rule of ours, which turns a gas's rigid motions into soft vibrations and is fitted to calculated ones, so their prefactors are only typical ones. On 919 calculated states, most of them outside that fit, it misses the free energy's thermal part by 12% on average (about 13-fold in a rate at 280 °C), and by far more with bulky ligands, so it's shifted to match a like calculated state where there is one. For a bulky precursor that is bonded or reacting on an insulator's layer, that shift instead comes from fits of ours to how tightly its structure is held, made on about 4,000 calculated states. With each face left out in turn, they miss those states' thermal part by 5% on average (about threefold in a rate at 250 °C). They're less sure in the most crowded states, and at a top that is no saddle. On a conductor's layer the same fits are used, and are less sure, since they were made on insulators. They're corrected there by half of their mean miss on the clean face, for that precursor or else for others. Every site is taken to cover 0.2 nm², to match the calculated one, to ignore its neighbours and to trap each molecule that strikes it while it's empty. Desorption follows from that by detailed balance. “At once” marks a constant over kT/h, about 10¹³ s⁻¹, where this theory fails and no spread is given. A reaction's rate is how fast an unreacted site is converted for good, if that were its only reaction. A product can fall back until its by-product leaves, or until a further step uses it up, which is assumed to take a second. Only the time that a site spends unreacted is counted, so a rate can exceed that step's. A reaction with no barrier, whose product lies below the bound molecule, is taken straight from the gas, with no wait as that molecule, so its rate is an upper limit. A layer's group that leaves as a molecule counts as lost only once it's in the gas. An H atom that splits off an arriving molecule on a metal is assumed not to return. The rate includes the wait for a molecule, so it can't exceed the collisions, and methods that all reach that limit may still differ on the barrier. Tunnelling, other conformers and a weakly bound molecule's free gliding are left out, so the spread isn't the whole error. These are single steps on an ideal face, and not rates of growth.", "celsius": [150, 250, 350], "pressures_Pa": {"precursor": 10, "inhibitor": 100, "co-reactant": 100}}, "surfaces": {"Mo(110)": {"is": "bare Mo(110)", "work_function_eV": {"r²SCAN+rVV10": 4.74}}, "Si₃N₄": {"is": "amorphous Si₃N₄ with 4.3 NH₂ and 4.3 NH per nm²", "note": "This is one patch of 1.2 nm² of one glass, whose sites differ from each other and from other patches'. Its top has tetrahedra that share an edge, which may be unusually reactive.", "slab's_band_edges_from_the_vacuum_eV": {"r²SCAN+rVV10": {"highest_filled": -4.53, "lowest_empty": -0.76}, "HSE06-D3(BJ)": {"highest_filled": -5.15, "lowest_empty": -0.75}}}}, "precursor_on_the_clean_surfaces": {"Mo(110)": {"cell": "1.12 nm², 64 atoms before the gas, 3×3 k-points and 540 eV", "doubts": ["Some of these results are doubtful; see the notes after them."], "whole_molecule": {"held_by": "3 bonds between its N and the face's Mo, 3 bonds between its Mo and the face's Mo, 6 bonds between its C and the face's Mo and 5 bonds between its O and the face's Mo", "shortest_distances_Å": {"its N to the face's Mo": 2.09, "its Mo to the face's Mo": 2.8, "its C to the face's Mo": 2.18}, "its_most_stretched_bond": "N–O, by 24%", "bader_charge_of_the_bound_molecule_e": -2.99, "binding_energy_eV": {"r²SCAN+rVV10": -6.82, "rev-vdW-DF2": -6.15, "optB88-vdW": -5.97, "spread": "0.85 eV (12%)"}, "vibrations": "calculated", "desorption": {"log10_prefactor_per_second_at_250_C": 21.5, "log10_rate_constant_per_second": {"r²SCAN+rVV10": [-60.1, -44.5, -33.9], "rev-vdW-DF2": [-52.1, -38.0, -28.5], "optB88-vdW": [-50.0, -36.3, -27.0], "spread": [10.1, 8.2, 6.9]}}}, "fastest_reaction_by_r²SCAN+rVV10_at_250_C": {"equation": "Mo(MeCp)(CO)₂(NO) → O* + C₈H₇MoNO₂*", "doubts": ["Some of these results are doubtful; see the notes after them."], "sort": "scission of its N–O bond", "lengths_at_its_top_Å": {"N–O, parting": 1.6}, "bader_charge_of_the_gas's_atoms_at_its_end_e": -3.93, "reaction_energy_eV": {"r²SCAN+rVV10": -10.72, "rev-vdW-DF2": -9.84, "optB88-vdW": -9.71, "spread": "1.01 eV (9%)"}, "vibrations": "calculated", "log10_prefactor_per_second_at_250_C": 13.2, "notes_on_the_results": {"doubts": ["Its reaction energy is that of a lower form of the product, to which no way was calculated."]}}, "other_reactions": [{"equation": "Mo(MeCp)(CO)₂(NO) → Mo(MeCp)(CO)₂* + NO*", "doubts": ["Some of these results are doubtful; see the notes after them."], "r²SCAN+rVV10": {"reaction_energy_eV": -6.86}, "notes_on_the_results": {"doubts": ["Its reaction energy is that of a lower form of the product, to which no way was calculated."]}}], "notes_on_the_results": {"doubts": ["The bound molecule has a bond far longer than in the gas (N–O, by 24%), so it's only loosely called whole."]}}, "Si₃N₄": {"doubts": ["Some of these results are doubtful; see the notes after them."], "whole_molecule": {"held_by": "no bond or hydrogen bond, going by distances", "shortest_distances_Å": {"its Mo to the face's H": 3.07}, "bader_charge_of_the_bound_molecule_e": -0.04, "binding_energy_eV": {"r²SCAN+rVV10": -0.87, "rev-vdW-DF2": -0.76, "optB88-vdW": -1.0, "HSE06-D3(BJ)": -1.0, "ωB97M-V": -0.97, "spread": "0.24 eV (28%)"}, "vibrations": "calculated", "desorption": {"log10_prefactor_per_second_at_250_C": 18.1, "log10_rate_constant_per_second": {"r²SCAN+rVV10": [9.0, 10.7, 11.9], "rev-vdW-DF2": [10.3, 11.8, 12.8], "optB88-vdW": [7.5, 9.5, 10.9], "HSE06-D3(BJ)": [7.4, 9.4, 10.8], "ωB97M-V": [7.8, 9.8, 11.1], "spread": [2.9, 2.4, 2.0]}}}, "fastest_reaction_by_r²SCAN+rVV10_at_250_C": {"equation": "Mo(MeCp)(CO)₂(NO) → Mo(MeCp)(CO)(NO)* + CO", "sort": "loss of its CO to the gas", "lengths_at_its_top_Å": {"Mo–C, parting": 2.54, "Mo–N, forming": 2.22}, "reaction_energy_with_the_by_product_in_the_gas_eV": {"r²SCAN+rVV10": 0.24, "rev-vdW-DF2": 0.35, "optB88-vdW": 0.14, "HSE06-D3(BJ)": -0.01, "ωB97M-V": -0.22, "spread": "0.57 eV (237%)"}, "desorption_barrier_of_the_by_product_eV": {"r²SCAN+rVV10": 0.2, "rev-vdW-DF2": 0.17, "optB88-vdW": 0.24, "HSE06-D3(BJ)": 0.2, "ωB97M-V": 0.2, "spread": "0.07 eV (35%)"}, "vibrations": "calculated", "log10_prefactor_per_second_at_250_C": 12.5}, "other_reactions": [{"equation": "N–H* + Mo(MeCp)(CO)₂(NO) → N–Mo(CO)₂(NO)* + MeCpH", "r²SCAN+rVV10": {"reaction_energy_with_the_by_product_in_the_gas_eV": 0.72, "the_same_with_the_product_settled_to_a_lower_form_which_the_rates_do_not_use_eV": 0.35}}], "notes_on_the_results": {"doubts": ["D3's coefficients for Mo switch near these structures, by a step of about 0.09 eV for each such atom, so HSE06-D3(BJ)'s values are less sure."]}}}, "inhibitor_on_the_clean_surfaces": {"Mo(110)": {"cell": "1.12 nm², 64 atoms before the gas, 3×3 k-points and 510 eV", "doubts": ["Some of these results are doubtful; see the notes after them."], "whole_molecule": {"held_by": "2 bonds between its N and the face's Mo, 2 bonds between its Si and the face's Mo and 2 bonds between its C and the face's Mo", "shortest_distances_Å": {"its N to the face's Mo": 2.25, "its Si to the face's Mo": 2.76, "its C to the face's Mo": 2.63}, "its_most_stretched_bond": "Si–N, by 16%", "bader_charge_of_the_bound_molecule_e": -0.75, "binding_energy_eV": {"r²SCAN+rVV10": -1.84, "rev-vdW-DF2": -1.55, "optB88-vdW": -1.46, "spread": "0.38 eV (21%)"}, "vibrations": "calculated", "desorption": {"log10_prefactor_per_second_at_250_C": 21.4, "log10_rate_constant_per_second": {"r²SCAN+rVV10": [-0.8, 3.5, 6.3], "rev-vdW-DF2": [2.6, 6.2, 8.7], "optB88-vdW": [3.7, 7.1, 9.4], "spread": [4.5, 3.6, 3.1]}}}, "fastest_reaction_by_r²SCAN+rVV10_at_250_C": {"equation": "SiMe₂(NMe₂)₂ → C₆H₁₇N₂Si* + H*, by C–H scission", "doubts": ["Some of these results are doubtful; see the notes after them."], "sort": "scission of one of its C–H bonds", "lengths_at_its_top_Å": {"C–H, parting": 1.44}, "bader_charge_of_the_gas's_atoms_at_its_end_e": -1.15, "reaction_energy_eV": {"r²SCAN+rVV10": -2.79, "rev-vdW-DF2": -2.43, "optB88-vdW": -2.37, "spread": "0.42 eV (15%)"}, "vibrations": "calculated and estimated", "log10_prefactor_per_second_at_250_C": 13.2, "notes_on_the_results": {"doubts": ["Its reaction energy is that of a lower form of the product, to which no way was calculated."]}}, "other_reactions": [{"equation": "SiMe₂(NMe₂)₂ → SiMe₂(NMe₂)* + NMe₂*", "doubts": ["Some of these results are doubtful; see the notes after them."], "r²SCAN+rVV10": {"reaction_energy_eV": -2.49}, "notes_on_the_results": {"doubts": ["On its path the molecule comes near its periodic image, so the values include that contact."]}}], "notes_on_the_results": {"doubts": ["The bound molecule comes within 3.0 Å of its periodic image, so its energy includes that contact."]}}, "Si₃N₄": {"whole_molecule": {"held_by": "1 hydrogen bond between its N and the face's H", "shortest_distances_Å": {"its N to the face's H": 2.31}, "bader_charge_of_the_bound_molecule_e": 0.0, "binding_energy_eV": {"r²SCAN+rVV10": -0.75, "rev-vdW-DF2": -0.66, "optB88-vdW": -0.92, "HSE06-D3(BJ)": -0.81, "ωB97M-V": -0.87, "spread": "0.26 eV (35%)"}, "vibrations": "calculated", "desorption": {"log10_prefactor_per_second_at_250_C": 18.2, "log10_rate_constant_per_second": {"r²SCAN+rVV10": [10.6, 12.0, 13.0], "rev-vdW-DF2": [11.7, 12.9, "at once"], "optB88-vdW": [8.6, 10.4, 11.7], "HSE06-D3(BJ)": [9.9, 11.5, 12.5], "ωB97M-V": [9.2, 11.0, 12.1], "spread": [3.1, 2.5, null]}}}, "fastest_reaction_by_r²SCAN+rVV10_at_250_C": {"equation": "N–H* + SiMe₂(NMe₂)₂ → N–SiMe₂(NMe₂)* + HNMe₂", "sort": "exchange of its NMe₂ with the face's N–H", "lengths_at_its_top_Å": {"N–H, parting": 1.69, "H–N, forming": 1.07, "Si–N, forming": 2.45}, "reaction_energy_with_the_by_product_in_the_gas_eV": {"r²SCAN+rVV10": -0.47, "rev-vdW-DF2": -0.41, "optB88-vdW": -0.56, "HSE06-D3(BJ)": -0.62, "ωB97M-V": -0.55, "spread": "0.21 eV (45%)"}, "desorption_barrier_of_the_by_product_eV": {"r²SCAN+rVV10": 0.43, "rev-vdW-DF2": 0.41, "optB88-vdW": 0.52, "HSE06-D3(BJ)": 0.48, "ωB97M-V": 0.45, "spread": "0.11 eV (26%)"}, "vibrations": "calculated", "log10_prefactor_per_second_at_250_C": 11.3}}}, "inhibitor_layers": {"Mo(110)": {"form": "a layer of SiC₆H₁₇N₂ from SiMe₂(NMe₂)₂, held by C–Mo and N–Mo bonds (SiMe₂(NMe₂)₂ → SiC₆H₁₇N₂* + ½ H₂)", "doubts": ["Some of these results are doubtful; see the notes after them."], "molecules_in_the_cell": 3, "molecules_per_nm2": 2.0, "height_Å": 5.6, "bonds_to_the_face": {"C–Mo": {"for_each_molecule": 2.3, "mean_Å": 2.39}, "N–Mo": {"for_each_molecule": 1.7, "mean_Å": 2.5}}, "share_of_the_face_hidden_from_above": 0.94, "widest_opening_from_above_Å": 1.3, "widest_opening_with_one_missing_Å": 5.2, "energy_of_adding_the_first_eV": {"r²SCAN+rVV10": -2.08, "rev-vdW-DF2": -1.85, "optB88-vdW": -1.8, "spread": "0.28 eV (13%)"}, "loss_by_heat": {"equation": "C₆H₁₇N₂Si* → CH₂* + C₅H₁₅N₂Si*", "doubts": ["Only the scission of one of each molecule's Si–C bonds was searched. Its other bonds may part far sooner.", "Some of these results are doubtful; see the notes after them."], "reaction_energy_eV": {"r²SCAN+rVV10": -0.36, "rev-vdW-DF2": -0.3, "optB88-vdW": -0.18, "spread": "0.18 eV (50%)"}, "vibrations": "calculated and estimated", "log10_rate_of_crossing_its_top_per_molecule_per_second": {"r²SCAN+rVV10": [10.2, 10.7, 11.1], "rev-vdW-DF2": [10.7, 11.1, 11.4], "optB88-vdW": [9.7, 10.3, 10.7], "spread": [1.0, 0.8, 0.7]}, "notes_on_the_results": {"doubts": ["By r²SCAN+rVV10 at 250 °C its product mostly falls back, so its rate of crossing is an upper limit on its decomposing by this path.", "In C₆H₁₇N₂Si* → CH₂* + C₅H₁₅N₂Si* nothing was followed to the gas. Its products lie where the path ended, which may be far above their lowest places. So the molecule may decompose nearly as fast as it crosses that top."]}}, "notes_on_the_results": {"doubts": ["The program warned of the cell with 4 molecules (density in vacuum)."]}}, "Si₃N₄": {"no_layer": "No layer was built, since by r²SCAN+rVV10 the whole molecule leaves within a second even at 100 °C, and no reaction that was found would leave a lasting product within an hour at 1 kPa and up to 400 °C."}}, "precursor_on_a_full_layer": {"Mo(110)": {"note": "These take the layer as given, though r²SCAN+rVV10 doesn't show it to stay at 150 or 250 or 350 °C.", "cell": "1.54 nm², with 166 atoms in the slab and its layer, 2×2 k-points and a cutoff of 540 eV", "not_searched": ["The clean face's reaction Mo(MeCp)(CO)₂(NO) → Mo(MeCp)(CO)₂* + NO* wasn't searched here."], "whole_molecule": {"held_by": "no bond or hydrogen bond, going by distances", "shortest_distances_Å": {"its O to an inhibitor's H": 2.46}, "height_of_its_Mo_above_the_undisturbed_layer's_highest_heavy_atom_Å": 1.9, "bader_charge_of_the_bound_molecule_e": -0.29, "binding_energy_eV": {"r²SCAN+rVV10": -0.7, "rev-vdW-DF2": -0.6, "optB88-vdW": -0.86, "spread": "0.26 eV (37%)"}, "vibrations": "estimated", "desorption": {"log10_prefactor_per_second_at_250_C": 17.9, "log10_rate_constant_per_second": {"r²SCAN+rVV10": [10.8, 12.2, 13.1], "rev-vdW-DF2": [12.1, "at once", "at once"], "optB88-vdW": [9.0, 10.7, 11.8], "spread": [3.1, null, null]}}}, "other_reactions": [{"equation": "[C₆H₁₇N₂Si]* + Mo(MeCp)(CO)₂(NO) → [C₆H₁₇N₂Si]Mo(MeCp)(CO)(NO)* + CO, where the inhibitor's group is in square brackets", "doubts": ["Some of these results are doubtful; see the notes after them."], "r²SCAN+rVV10": {"reaction_energy_with_the_by_product_in_the_gas_eV": 1.14}, "notes_on_the_results": {"doubts": ["Its saddle wasn't followed down to the reactants and the products."]}}]}}, "precursor_on_a_layer_with_one_molecule_missing": {"Mo(110)": {"note": "These take the layer as given, though r²SCAN+rVV10 doesn't show it to stay at 150 or 250 or 350 °C.", "cell": "1.54 nm², with 140 atoms in the slab and its layer, 2×2 k-points and a cutoff of 540 eV", "doubts": ["Some of these results are doubtful; see the notes after them."], "not_searched": ["No further reaction was searched, since in the learned potential the precursor reacts freely with the face itself."], "whole_molecule": {"held_by": "bonding of its N to the face's Mo, bonding of its C to the face's Mo, bonding of its Mo to the face's Mo and bonding of its O to the face's Mo", "shortest_distances_Å": {"its C to the face's Mo": 2.17, "its N to the face's Mo": 2.11}, "height_of_its_Mo_above_the_undisturbed_layer's_highest_heavy_atom_Å": -2.4, "bader_charge_of_the_bound_molecule_e": -3.41, "binding_energy_eV": {"r²SCAN+rVV10": -6.69, "rev-vdW-DF2": -6.0, "optB88-vdW": -5.92, "spread": "0.77 eV (12%)"}, "vibrations": "estimated", "desorption": {"log10_prefactor_per_second_at_250_C": 21.7, "log10_rate_constant_per_second": {"r²SCAN+rVV10": [-57.6, -42.4, -32.1], "rev-vdW-DF2": [-49.4, -35.8, -26.6], "optB88-vdW": [-48.5, -35.0, -25.9], "spread": [9.1, 7.4, 6.2]}}}, "other_reactions": [{"equation": "Mo(MeCp)(CO)₂(NO) → its products* (N–O parted)", "doubts": ["Some of these results are doubtful; see the notes after them."], "r²SCAN+rVV10": {"reaction_energy_eV": -10.33}, "notes_on_the_results": {"doubts": ["No barrier was found.", "That nothing hinders its way from the gas is the learned potential's finding alone."]}}], "notes_on_the_results": {"doubts": ["It counts as whole here, but has taken so much charge from the surface that it has all but reacted."]}}}, "comparison": {"about": "These are calculated steps on ideal slabs, and no forecast of whether or where a film grows, even where the methods agree. A rule that we built on such steps called 22 of 50 published cases of selective deposition rightly (44%), where always saying “no selectivity” gets 25. What follows comes from the same states as the rates above. The precursor's uptake is how often an empty site gains it for at least a second. Where the bound molecule stays that long, every collision is assumed to count, less any that a calculated saddle before that state turns back. Otherwise it's the collisions times the chance of its likeliest reaction that leaves its central atom there. It has a range where a product can fall back or carry that atom off, or where the whole molecule, if it ignored its neighbours, would fill most sites but leaves within a second, as the further step that uses that state up takes a second or no time. Where r²SCAN+rVV10 has a by-product leave within that second, its calculated exit is the further step, and gives no range. By our own criterion the inhibitor stays where a lone molecule takes the layer's form within 100 s at 100 Pa, and then can't return to the gas within a second. A form that loses an H to a metal, or an acidic one to a bare metallic nitride's N or a metal's adsorbed O (whose hop to the metal is assumed), stays instead unless it's over 0.2 eV uphill in free energy, with that H adsorbed or gone as H₂ at 0.1 Pa, and always where we lack the H's energy. The layer is then taken to be complete, unless heat removes one of its molecules, or takes one over the top of a scission on a metal (other than a β hydrogen's), within a second, which may only thin it, and the precursor then has no rate. Nor has it where a form that wouldn't last crosses such a top, or loses one of two fragments other than H, sooner than it returns to the gas. Otherwise, where no form stays the surface is taken to be clean, though a few molecules may still break there, and where only another form does, whose layer wasn't calculated, the precursor has no rate. A layer is full by our own cut-off on what a further molecule gains, and a missing molecule's site is as it was before the inhibitor came. Further bonds, cross-links and reactions of a molecule's leftover ligands are left out, and only a few sorts of loss were searched. A form that has given off a by-product is assumed not to return, though on a hydroxylated oxide it might, by taking a neighbouring OH's proton.", "the_inhibitor's_fate": {"Mo(110)": {"note": "These leave out a possible way of decomposing, which wasn't searched.", "r²SCAN+rVV10": ["thins or decomposes", "thins or decomposes", "thins or decomposes"], "rev-vdW-DF2": ["thins or decomposes", "thins or decomposes", "thins or decomposes"], "optB88-vdW": ["thins or decomposes", "thins or decomposes", "thins or decomposes"]}, "Si₃N₄": {"r²SCAN+rVV10": ["reacts too slowly to stay", "reacts too slowly to stay", "reacts too slowly to stay"], "rev-vdW-DF2": ["reacts too slowly to stay", "reacts too slowly to stay", "reacts too slowly to stay"], "optB88-vdW": ["reacts too slowly to stay", "reacts too slowly to stay", "reacts too slowly to stay"], "HSE06-D3(BJ)": ["reacts too slowly to stay", "reacts too slowly to stay", "reacts too slowly to stay"], "ωB97M-V": ["reacts too slowly to stay", "reacts too slowly to stay", "reacts too slowly to stay"]}}, "log10_of_the_precursor's_uptake_on_Mo(110)_over_that_on_Si₃N₄": {"without the inhibitor": {"r²SCAN+rVV10": [11.4, 10.3, 9.5], "rev-vdW-DF2": [12.9, 11.5, 10.5], "optB88-vdW": [9.8, 9.0, 8.4], "spread": [3.1, 2.5, 2.1]}}, "at_250_C": {"the inhibitor": "By r²SCAN+rVV10, on Mo(110) the inhibitor thins or decomposes, and on Si₃N₄ it reacts too slowly to stay. On Mo(110) heat breaks up a better-held molecule of the layer in very roughly 10^-11 s (C₆H₁₇N₂Si* → CH₂* + C₅H₁₅N₂Si*, -0.4 eV), though its fragments may rejoin. What that leaves can differ from the calculated gap.", "without the inhibitor": "By r²SCAN+rVV10, on Mo(110) the precursor binds by 6.8 eV and stays, and is assumed to be taken up at every collision, which is an upper limit, as any barrier on its way in is left out. On Mo(110) its bound state already has a bond far longer than in the gas, and so is partly reacted. On Si₃N₄ the precursor is taken up by reacting (Mo(MeCp)(CO)₂(NO) → Mo(MeCp)(CO)(NO)* + CO), at about 10^-6 s⁻¹. Its calculated uptake is at least tenfold faster on Mo(110) by all 3 methods."}}, "run_times": {"about": "Measured hours of all the calculations that this pair draws on, most of which other records share. A card is a GPU.", "programs": ["dft", "dft", "PET-MAD-S 1.6.0", "simple-dftd3 1.7"], "r²SCAN+rVV10": {"core_hours": 1568.56, "card_hours": 1.46}, "rev-vdW-DF2": {"core_hours": 184.21}, "optB88-vdW": {"core_hours": 187.01}, "HSE06-D3(BJ)": {"core_hours": 7.96, "card_hours": 0.05}, "ωB97M-V": {"core_hours": 51.72, "card_hours": 0.1}, "searches, and other runs": {"core_hours": 468.12, "card_hours": 0.17}}}